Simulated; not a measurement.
{"formula": "Ag4Ga2Al", "space_group": "P-1", "property": "electric field gradients and quadrupole couplings", "method": {"name": "r²SCAN", "program": "dft", "known_error": "In our tests on 74 crystals, 83 quadrupole couplings of various elements lay typically 10% from the measured ones, and within 25% four times in five, though small ones can be far off."}, "notes": ["The gradients are for atoms at rest. Vzz is the tensor's principal value of largest size. A coupling is the size of eQVzz/h, for the isotope's tabulated quadrupole moment Q (Stone, IAEA, INDC(NDS)-0833, 2021). A site's number counts its element's sites in the structure's order."], "caution": "Some of these results are doubtful; see the notes after them.", "values": {"sites": {"Ag1": {"Vzz_1e21_V_per_m2": -2.39, "asymmetry": 0.6}, "Ag2": {"Vzz_1e21_V_per_m2": -1.54, "asymmetry": 0.97}, "Ga": {"Vzz_1e21_V_per_m2": 3.78, "asymmetry": 0.46, "isotope": "69Ga", "quadrupole_coupling_size_MHz": 15.6, "highest_NQR_line_MHz": 8.09}, "Al": {"Vzz_1e21_V_per_m2": -1.15, "asymmetry": 0.84, "Vzz_axis": "along a", "isotope": "27Al", "quadrupole_coupling_size_MHz": 4.09, "highest_NQR_line_MHz": 1.11}}}, "structure": {"cell": {"a": 4.855, "b": 5.073, "c": 5.063, "alpha": 103.51, "beta": 97.57, "gamma": 100.15}, "sites": [["Ag", "2i", 0.282, 0.1451, 0.5693], ["Ag", "2i", 0.4248, 0.7174, 0.8577], ["Ga", "2i", 0.1451, 0.5751, 0.2801], ["Al", "1a", 0, 0, 0]], "relaxed_in": "r²SCAN", "starting_structure": "a calculated one from the Alexandria database"}, "ground_state": {"method": "r²SCAN", "program": "dft", "energy_above_hull_meV_per_atom": 70, "magnetic_order": "none"}, "notes_on_the_results": {"notes": ["By Löwdin's projections, Al's p orbital along the axis of Vzz holds 0.92 electrons, and the two across it 0.73 each on average. These counts move charge from anions to cations, so they compare only between sites with like neighbours, and to about 0.03 electron. In our tests an imbalance of under 0.2 electron followed the gradient poorly.", "At Ag1, Ag2 and Ga, a coarser mesh of k-points may change the gradient by up to a quarter, or by 0.04 × 10²¹ V/m² where it is small.", "Where the asymmetry is near 1, Vzz's sign and axis say little."]}, "run_times": {"this_property": ["r²SCAN single point with electric field gradients, 2 runs (7 atoms): 33 s (1,755 k-points) and 52 s (3,672 k-points) on 16 vCPUs (AMD EPYC).", "r²SCAN single point (7 atoms, 840 k-points): 22 s on 16 vCPUs (AMD EPYC).", "Together these used 29 vCPU-minutes."]}}